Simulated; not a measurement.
{"formula": "Ca3As2", "space_group": "P-3m1", "property": "surface energy and band edges", "of": {"face": "(1 0 -1 1)", "termination": "Ca, with As at 0.79 Å beneath it as cut"}, "method": {"name": "r²SCAN+rVV10 on a slab, with HSE06 for the band edges that are marked so", "program": "dft", "known_error": "In our tests on ten faces, ionisation energies were on average 0.4 eV off in HSE06 and 0.8 in r²SCAN, and up to 1.1 and 1.7 too low (MgO), and seven faces' affinities 0.3 and 0.4 eV off on average, and up to 0.9 and 1.2; the surface energy is untested."}, "notes": ["The cut breaks 10.2 Ca–As (2.87 to 3.19 Å) bonds per nm², for the two new faces together.", "The slab is bare and stoichiometric. A learned potential (PET-OMat) chose its cut and starting positions, from which r²SCAN+rVV10 relaxed it, with its middle held. A reconstruction may have been missed.", "The remaining notes are on the crystal's structure and ground state.", "The gap in r²SCAN+rVV10 is typically 20 to 30% too narrow, by our tests."], "caution": "The crystal's structure or ground state is in some doubt; see the notes after the results.", "structure": {"cell": {"a": 4.787, "c": 7.043}, "sites": [["Ca", "1a", 0, 0, 0], ["Ca", "2d", "1/3", "2/3", 0.3379], ["As", "2d", "1/3", "2/3", 0.7732]], "relaxed_in": "r²SCAN+rVV10", "starting_structure": "a calculated one from the Alexandria database", "slab": {"atoms": 30, "thickness_A": 21.4, "surface_cell": {"a": 4.79, "b": 8.52, "gamma": 73.7}}}, "values": {"surface_energy_J_per_m2": 0.67, "ionisation_energy_eV": 3.07, "electron_affinity_eV": 1.6, "ionisation_energy_hse06_eV": 3.15, "electron_affinity_hse06_eV": 1.35, "gap_at_face_eV": 1.47, "tensile_surface_stress_averaged_over_directions_N_per_m": 1.1, "outer_atoms_move_out_from_slab_middle_A": {"Ca": -0.06}}, "ground_state": {"method": "r²SCAN+rVV10", "program": "dft", "energy_above_hull_meV_per_atom": 22, "magnetic_order": "none"}, "notes_on_the_results": {"notes": ["The remaining notes are on the crystal's structure and ground state.", "The crystal lies 22 meV per atom above another structure of this formula, one from our own calculations in space group Pnma."]}, "run_times": {"this_property": ["The learned potential PET-OMat, first guess at the structure, which DFT may not use (5 atoms): 9 s on 4 vCPUs (AMD EPYC).", "The learned potential PET-OMat, screening and relaxations of candidate slabs, 3 runs (at most 128 atoms): from 31 s (1 face) to 2.8 min (12 faces) on 16 vCPUs, summing to 4.2 min.", "r²SCAN+rVV10 relaxation in a fixed cell (10 atoms, 16 k-points, cell with vacuum, 3 steps): 14 s on 4 vCPUs (Intel Xeon).", "r²SCAN+rVV10 relaxation in a fixed cell, 5 runs (cell with vacuum): from 15 s (15 atoms, 16 k-points, 2 steps) to 82 s (60 atoms, 10 k-points, 6 steps) on 16 vCPUs (Intel Xeon), summing to 3.2 min.", "r²SCAN+rVV10 single point, 7 runs: from 6 s (5 atoms, 100 k-points) to 23 s (10 atoms, 108 k-points) on 4 vCPUs (Intel Xeon), summing to 82 s.", "r²SCAN+rVV10 single point, 5 runs (cell with vacuum): from 12 s (20 atoms, 15 k-points) to 80 s (60 atoms, 12 k-points) on 16 vCPUs, summing to 2.9 min.", "r²SCAN+rVV10 single point with band energies, 3 runs (cell with vacuum): from 14 s (15 atoms, 25 k-points, bands at 12 k-points) to 3.6 min (60 atoms, 12 k-points, bands at 18 k-points) on 16 vCPUs (Intel Xeon), summing to 5.2 min.", "r²SCAN+rVV10 single point with band energies, 2 runs (5 atoms, bands at 1 k-point): 6 s (75 k-points) and 7 s (144 k-points) on 4 vCPUs (Intel Xeon).", "HSE06 single point with band energies (5 atoms, 144 k-points, bands at 1 k-point): 24 s on 16 vCPUs (AMD EPYC).", "HSE06 single point, 3 runs (cell with vacuum): from 13 s (10 atoms, 9 k-points) to 6.4 min (40 atoms, 8 k-points) on 16 vCPUs (Intel Xeon), summing to 7.3 min.", "Together these used 6.3 vCPU-hours.", "These runs were for 3 cuts of its faces together."]}}